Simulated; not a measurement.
{"formula": "WN2", "space_group": "Fd-3m", "property": "point defect", "of": {"defect": "interstitial H"}, "method": {"name": "r²SCAN supercell at one k-point, searched from several starting structures in PBEsol, corrected for its size, and set against HSE06's band edges", "program": "VASP 6.6.1, with our DFT code for the band edges and the permittivity, and pydefect 0.10.1 for the correction", "known_error": "Hydrogen's levels were 0.07 eV from measured ones on average in eight semiconductors; formation energies were 0.5 eV off for Schottky and Frenkel pairs, nearly all in halides, and a like calculation of neutral oxygen vacancies was 0.8 eV off."}, "notes": ["Charges from +1 to −1 were calculated, in a supercell of 48 atoms whose images lie 12.0 Å apart. There, at one mean-value k-point, away from Γ, VASP relaxed eight defect structures with PBEsol, and then, with r²SCAN, the best at each charge that the defect held. A relaxation stops, often at its first step in the second functional, once it is predicted to gain under 4 meV more in the first or 8 meV in the second, and that gain is counted. One that runs out of steps may have up to 50 meV left. The size correction (after Kumagai and Oba) uses a static permittivity of 24.", "Only the nearest neighbours are listed, so longer bonds may be left out."], "caution": "Some of these results are doubtful; see the notes after them.", "values": {"host_band_gap_eV": 1.38, "stable_charges": [1, 0], "transition_levels": [{"charges": "+1/0", "above_valence_band_eV": 1.37, "below_conduction_band_eV": 0.0, "kind": "shallow donor"}], "formation_energy_with_fermi_level_at_valence_band_top_eV": {"+1": -0.89, "0": 0.49}, "formation_energy_with_fermi_level_in_mid_gap_eV": -0.2, "growth_for_these_energies": {"favours_the_defect": "most", "chemical_potentials_from_elements_at_0_K_eV": {"H": -0.71}, "in_equilibrium_with": ["H₂ gas at 1000 K and 1 bar"]}}, "structure": {"origin_choice": 2, "cell": {"a": 8.504}, "sites": [["W", "8a", 0.125, 0.125, 0.125], ["N", "16c", 0, 0, 0]], "relaxed_in": "r²SCAN", "starting_structure": "a calculated one from the Materials Project"}, "ground_state": {"method": "r²SCAN", "program": "our DFT code", "energy_above_hull_meV_per_atom": 166, "magnetic_order": "none"}, "notes_on_the_results": {"notes": ["Aligned by the mean electrostatic potential, HSE06's valence-band top lies 0.37 eV below r²SCAN's, and its conduction-band bottom 0.14 eV above r²SCAN's, whose gap is 0.87 eV with the supercell's settings. These values leave out spin–orbit coupling, which narrows the ground state's gap by 0.05 eV. Unless it is said below, a deep level stays put while those edges move, so its depth changes by that edge's shift.", "The level (+1/0) is shallow: no deeper state of its electron was found by a search that began in PBEsol, and a hydrogen-like model with a calculated band mass of 0.23 free-electron masses binds it by under 0.01 eV.", "At a charge of +1, it has 1 N at 1.03 Å.", "With the Fermi level at the valence-band top, the formation energy is 3.74 eV at a charge of −1. By these runs that charge is never stable, and in a larger cell the defect may not keep it.", "H₂ is taken as no richer than at 1000 K and 1 bar, and all else is at 0 K. With the Fermi level less than 0.89 eV above the valence-band top its energy is below zero, so it would form until it had pushed the Fermi level back.", "The remaining notes are on the crystal's structure and ground state.", "The crystal's relaxation moved far from the starting structure.", "The crystal's relaxation began in space group I-42d with 6 atoms in the primitive cell, and ended within 0.03 Å of the higher symmetry of space group Fd-3m.", "Another structure of this formula, one from the Materials Project in space group P6_3/mmc, lies 59 meV per atom below the crystal.", "At its size, the gap in r²SCAN is typically 20 to 40% too narrow, by our tests, and can be under half the real one."]}, "run_times": {"this_property": ["Our DFT code, r²SCAN single point (6 atoms, 6×6×6 k-mesh): 8 s on 4 vCPUs (AMD EPYC).", "Our DFT code, HSE06 single point with band energies (6 atoms, 5×5×5 k-mesh, bands at 1 k-point): 33 s on 16 vCPUs (AMD EPYC).", "Our DFT code, HSE06 single point (6 atoms, 5×5×5 k-mesh): 28 s on 16 vCPUs (AMD EPYC).", "Our DFT code, r²SCAN single point with band energies (6 atoms, 5×5×5 k-mesh, bands at 4 k-points): 5 s on 4 vCPUs (AMD EPYC).", "Our DFT code, r²SCAN DFPT Γ-point phonons, permittivity and Born charges with their ground state (6 atoms, 5×5×5 k-mesh, 8×8×8 k-mesh for the density and further k-points of its own for the field's response): 36 s on 16 vCPUs (AMD EPYC).", "pydefect, finite-size charge corrections, 9 runs: 2 to 3 s each on 4 vCPUs, summing to 20 s.", "Its runs, timed or not, include those on the perfect crystal, and any on an element, but not those behind its hull of competing phases."]}}